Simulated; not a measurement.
{"step": "Co(Me-amd)* → Co* + Me-amd*", "abbreviations": {"Me-amd": "N,N'-dimethylacetamidinate, C4H9N2"}, "face": "CoSi₂(110)", "about": "Part of a network of reactions for the thermal atomic layer deposition of CoSi2 on itself. The slab was cut from the crystal at rev-vdW-DF2's lattice (a = 5.349 Å), and is 7.6 Å thick, with its lowest 60% of atoms held and Co and Si outermost. In rev-vdW-DF2 its surface energy is 16% above that of the lowest face that was tried, (111), at chemical potentials midway between those of the film's equilibria with its two neighbouring solids. In rev-vdW-DF2's tests of this slab with Cl, CO and an adatom, a finer k-mesh than the energies' moved an energy of adsorption by up to 0.03 eV (1.8%), a wider cell (where the site was the same) by 0.02 eV (1.3%), and more held layers by 0.03 eV (1.8%), where the percentages are of those energies' mean size.", "method": "Plane-wave PAW DFT in our DFT code. rev-vdW-DF2 made the structures and vibrations, from starts that learned potentials proposed, and r²SCAN+rVV10, optB88-vdW and RPBE are single points on those structures. optB88-vdW is close kin to rev-vdW-DF2, so their agreement shows little, and RPBE has no dispersion, so it binds large fragments too weakly. A star marks what is adsorbed. Each fragment is alone in its cell on a clean face, where a film that grows is crowded and rough. Energies are electronic, with no zero-point energy unless they say so. The slab is Co30Si60, with its lowest 54 atoms held, in a cell of 1.21 nm² by 25 Å, with a dipole correction. Its k-mesh is 2×2 shifted for structures and 3×3 shifted for energies, which are extrapolated from a Gaussian smearing of 0.2 eV. Each energy had a search for lower electronic states. rev-vdW-DF2's also tested for a magnet, and the other methods have spin only where it found one. Wavenumbers are with the slab held still, so by the reduced mass the stretch of a bond to one of its atoms is too low, by up to about half where that atom is much the lighter. Reactants and products are each at their lowest found, and apart, from runs that aren't among those timed here. Atoms count as bonded within 1.22 times the sum of their covalent radii plus 0.1 Å, and hollows of different stacking aren't told apart.", "search": "The learned potential PET-MAD began 32 scans, and refined the lowest, which it also tried at 24 other places. Another learned potential climbed from 32 copies of the lowest tops. DFT tried 4 of the lowest paths, and a lower one may exist. Moves between sites and conformers are taken to be faster than the step. One calculator jumped between all these structures, which is the likely cause of any warning on its trajectory's energy.", "known_errors": ["Against 15 barriers of small molecules on Ru, Rh, Ir and NiAl, derived from measurements (three are those of functionals that match molecular beams, one of them RPBE), the mean absolute error was 0.41 eV (46% of the mean size) in rev-vdW-DF2, 0.50 (55%) in r²SCAN+rVV10, 0.35 (39%) in optB88-vdW and 0.16 (18%) in RPBE. On average rev-vdW-DF2 put the 7 from the gas 0.56 eV (77%) too low, the 5 splittings on the surface 0.29 eV (31%) too low and the 3 recombinations 0.28 eV (22%) too high. In rev-vdW-DF2, 29 differences between them of over 0.2 eV (0.87 on average) were 58% off, and 86% had the right sign. So rev-vdW-DF2 missed our pass mark (0.2 eV and 25%, with differences under 50% off and 85% right in sign). RPBE met it. Trends between faces are barely tested. No measured case had a halogen, a precursor or a large ligand, or was on Mo or a silicide.", "In all 26 whole reactions that were checked against tabulated enthalpies (of metal halides, carbonyls and RuO₄), all four methods put the way from the gaseous precursor to the film too far uphill, by a mean 1.6 to 1.9 eV a molecule (47% to 57% of the mean size). Their spread doesn't show this error, and how it's shared among the steps is unknown.", "A random 162 steps were searched again on PET-MAD alone, about three times as hard and from another seed. In rev-vdW-DF2 its top was over 0.1 eV lower (about 14% of a typical barrier) in 24, and that much higher in 11. Only 10 of the lower ones were converged saddles that lead to the products, and those were at most 0.5 eV lower.", "As a test of the program alone, VASP made r²SCAN+rVV10 single points on the same structures for 1099 steps of smaller fragments without spin. Its barriers differed from our DFT code's by a mean 0.004 eV (0.6% of their mean size), and by at most 0.03."], "outcome": "The top is a saddle that was converged on DFT's forces, with a negative curvature along its mode. DFT relaxations from its two sides gave the structures before and after it. Those could stop at 0.05 eV/Å, so either may be a shelf and no true minimum.", "top_above_the_reactants_eV": {"rev-vdW-DF2": 0.48, "r²SCAN+rVV10": 0.48, "optB88-vdW": 0.49, "RPBE": 0.59, "range": "0.11 eV, 22% of their mean size (0.01 eV without RPBE)"}, "reaction_energy_eV": {"rev-vdW-DF2": -0.48, "r²SCAN+rVV10": -0.48, "optB88-vdW": -0.5, "RPBE": -0.55, "range": "0.07 eV, 14% of their mean size (0.02 eV without RPBE)", "signs": "agree"}, "rates": {"about": "By transition-state theory, at kT/h over the highest in free energy of the top and the two sides, with no tunnelling, diffusion or count of equivalent paths. Where two fragments meet, a constant is per site, and is to be multiplied by both coverages. The adsorbate's atoms vibrate harmonically on a rigid slab, with imaginary modes and those under 50 cm⁻¹ raised to that, which understates the entropy of what is loosely bound.", "°C": [200, 300, 400], "forward": {"rev-vdW-DF2_zero_point_change_to_the_top_eV": -0.03, "rev-vdW-DF2_prefactor_over_the_top_at_300_°C_per_s": "3.7e+12", "log10_rate_constant_per_s": {"rev-vdW-DF2": [7.7, 8.6, 9.2], "r²SCAN+rVV10": [7.8, 8.6, 9.2], "optB88-vdW": [7.7, 8.6, 9.2], "RPBE": [6.6, 7.7, 8.4], "range": [1.2, 0.9, 0.8], "range_without_RPBE": [0.1, 0.0, 0.0]}}, "backward": {"rev-vdW-DF2_zero_point_change_to_the_top_eV": -0.04, "rev-vdW-DF2_prefactor_over_the_top_at_300_°C_per_s": "3.8e+12", "log10_rate_constant_per_s": {"rev-vdW-DF2": [2.8, 4.5, 5.7], "r²SCAN+rVV10": [2.8, 4.5, 5.7], "optB88-vdW": [2.5, 4.3, 5.5], "RPBE": [0.9, 2.9, 4.4], "range": [1.9, 1.6, 1.3], "range_without_RPBE": [0.3, 0.2, 0.2]}}}, "in_rev-vdW-DF2": {"apart": {"Co(Me-amd)*": "Co to 4 Co and 6 Si; N to 1 Si", "Co*": "Co to 4 Co and 6 Si", "Me-amd*": "N to 1 Co; N to 1 Si"}, "along_the_path": {"before": {"eV_against_the_top_on_the_structures_mesh": -0.48, "parting_Co1–N6_Å": 1.97, "bonded": "Co to 4 Co and 6 Si; N to 1 Si"}, "top": {"eV_against_the_top_on_the_structures_mesh": 0.0, "parting_Co1–N6_Å": 2.36, "bonded": "Co to 4 Co and 6 Si; N to 1 Si (×2)"}, "after": {"eV_against_the_top_on_the_structures_mesh": -0.39, "parting_Co1–N6_Å": 3.39, "bonded": "Co to 4 Co and 6 Si; N to 1 Si (×2)"}}, "at_the_top": {"bonds_to_the_slab_Å": {"Co1–Si(s)": [2.34, 2.35, 2.38, 2.41, 2.44, 2.56], "Co1–Co(s)": [2.58, 2.62, 2.67, 2.69], "N6–Si(s)": [2.0], "N12–Si(s)": [1.89]}, "own_bonds_Å": {"C2–N6": 1.47, "N6–C7": 1.36, "C7–C8": 1.5, "C7–N12": 1.32, "N12–C13": 1.47}, "bader_charge_e": -0.88, "bader_charges_e": {"Co1": -0.1, "C2": 0.31, "N6": -1.28, "C7": 1.0, "C8": 0.02, "N12": -1.38, "C13": 0.31}, "work_function_eV": {"clean": 5.09, "with_it": 3.62}, "d_band_centre_of_the_bonded_atoms_when_clean_eV": -1.32, "largest_move_of_a_slab_atom_Å": 0.24, "wavenumbers_cm-1": "80i 40i 62 104 120 163 195 204 210 225 241 258 275 323 368 431 523 547 599 803 941 999 1021 1075 1082 1091 1116 1147 1338 1355 1374 1397 1400 1406 1418 1426 1437 1456 1514 2854 2860 2941 2946 2947 2996 2999 3032 3070", "structure_Å": "Co1 0.00 0.00 0.02; C2 1.93 0.08 2.63; H3 1.29 0.54 3.40; H4 2.26 0.90 1.96; H5 2.84 -0.35 3.08; N6 1.17 -0.91 1.85; C7 0.57 -1.90 2.57; C8 0.84 -2.05 4.04; H9 0.15 -1.41 4.62; H10 1.86 -1.74 4.29; H11 0.70 -3.08 4.36; N12 -0.25 -2.72 1.93; C13 -0.85 -3.84 2.67; H14 -1.57 -4.35 2.01; H15 -0.09 -4.58 2.98; H16 -1.41 -3.48 3.54; Co(s) -0.63 1.64 -1.87; Co(s) 0.61 -1.88 -1.69; Si(s) 1.29 0.34 -1.95; Si(s) -1.32 -0.55 -1.93; Co(s) 2.53 0.86 -0.13; Co(s) -2.50 -0.97 -0.03; Si(s) -1.97 1.26 0.06; Si(s) -0.75 -2.44 0.14; Si(s) 0.66 2.25 -0.02; Si(s) 2.01 -1.39 0.10"}}, "run_times": ["a search for a fragment's poses with the learned potential PET-MAD (106 atoms): 1,196 s on 16 vCPUs (AMD EPYC).", "a search for a step's saddles with the learned potential PET-MAD (106 atoms): 2,276 s on 16 vCPUs (Intel Xeon).", "rev-vdW-DF2 search for a saddle and its ends in our DFT code, with the learned potential PET-MAD choosing the steps, 2 runs (106 atoms): 748 to 1,693 s each on 16 vCPUs (Intel Xeon).", "rev-vdW-DF2 relaxation of a slab in our DFT code (90 atoms): 25 s on 16 vCPUs (AMD EPYC).", "rev-vdW-DF2 single point on a slab in our DFT code, with a search for lower electronic states, 3 runs (90 to 106 atoms): 59 to 470 s each on 16 vCPUs (AMD EPYC, Intel Xeon).", "r²SCAN+rVV10 single point on a slab in our DFT code, with a search for lower electronic states, 2 runs (90 to 106 atoms): 132 to 208 s each on 16 vCPUs (AMD EPYC).", "optB88-vdW single point on a slab in our DFT code, with a search for lower electronic states, 2 runs (90 to 106 atoms): 80 to 154 s each on 16 vCPUs (AMD EPYC, Intel Xeon).", "RPBE single point on a slab in our DFT code, with a search for lower electronic states, 2 runs (90 to 106 atoms): 38 to 53 s each on 16 vCPUs (AMD EPYC).", "searches for saddles and their ends with a learned potential, and not DFT (106 atoms): 60 s on one shared H100.", "rev-vdW-DF2 force constants of an adsorbate by finite differences in our DFT code, 3 runs (106 atoms): 548 to 1,378 s each on 16 vCPUs (AMD EPYC, Intel Xeon)."]}